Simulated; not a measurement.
{"formula": "Pd5InAs", "space_group": "P4/mmm", "property": "electric field gradients and quadrupole couplings", "method": {"name": "r²SCAN", "program": "dft", "known_error": "In our tests on 74 crystals, 83 quadrupole couplings of various elements lay typically 10% from the measured ones, and within 25% four times in five, though small ones can be far off."}, "notes": ["Spin–orbit coupling is left out, which can move the gradients at and beside In. In our tests it moved some heavy elements' by next to nothing, and Bi's in Bi₂Se₃ by over half."], "caution": "Some of these results are doubtful; see the notes after them.", "structure": {"cell": {"a": 4.009, "c": 7.036}, "sites": [["Pd", "1a", 0, 0, 0], ["Pd", "4i", 0, 0.5, 0.2881], ["In", "1c", 0.5, 0.5, 0], ["As", "1b", 0, 0, 0.5]], "relaxed_in": "r²SCAN", "starting_structure": "a calculated one from the Materials Project"}, "values": {"sites": null}, "ground_state": {"method": "r²SCAN", "program": "dft", "energy_above_hull_meV_per_atom": 0, "magnetic_order": "none"}, "notes_on_the_results": {"notes": ["The gradients are for atoms at rest. Vzz is the tensor's principal value of largest size, in 10²¹ V/m², and η its asymmetry. C_Q is the size of eQVzz/h, for ⁷⁵As, which has spin 3/2 and Q = +311 mb (Stone, IAEA, INDC(NDS)-0833, 2021). A site's number counts its element's sites in the structure's order. None is given as a value, since a gradient at As didn't settle.", "The gradient at As didn't settle, since its Vzz of about +0.32 changes by 0.09 on a coarser mesh of k-points.", "Vzz at other sites: Pd1 −5.08, Pd2 +1.76 (with η = 0.91), In −0.75. Vzz at Pd is unsure, since it's what is left of large parts that cancel, on which our codes have disagreed.", "At another element's site that isn't called unsure, a coarser mesh of k-points may change the gradient by up to a quarter, or by 0.04 × 10²¹ V/m² where it is small."]}, "run_times": {"this_property": ["r²SCAN single point with electric field gradients (7 atoms, 3,468 k-points): 8 s on 16 vCPUs (AMD EPYC).", "r²SCAN single point with electric field gradients (7 atoms, 1,690 k-points): 12 s on 4 vCPUs (AMD EPYC).", "Together these used 2.9 vCPU-minutes."]}}